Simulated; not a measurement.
{"formula": "Sr2(Se2O5)(SeO3)", "space_group": "P-1", "property": "large polarons", "method": {"name": "r²SCAN, by Fröhlich's model and Feynman's solution of it, from the band masses, the Born charges and the vibrations at Γ", "program": "dft", "known_error": "In our tests on six simple semiconductors and halides, the electrons' coupling lay within 20% of the value that follows from measurements in five (listed by Devreese, arXiv:cond-mat/0004497) and was half of it in CuCl (whose measured phonon we took from memory), and holes, edges of d or f bands and compounds of Pb, Bi or Po weren't tested."}, "notes": ["Spin–orbit coupling is left out. Where an edge is made of the levels of Se, other than s levels, it can change that carrier's mass severalfold, and the other values change with the mass.", "Masses are in electron masses, at the polar phonons' energy from each band edge, and α is the Fröhlich coupling. The model leaves out short-range forces, which can trap a carrier whatever its α.", "Here k is in the reciprocal vectors of the cell that is given.", "The remaining notes are on the crystal's structure and ground state.", "The gap in r²SCAN is typically 20 to 30% too narrow, by our tests."], "values": {"electron_frohlich_coupling": 8.21, "electron_polaron_binding_meV": null, "electron_polaron_mass_m_e": null, "hole_frohlich_coupling": 11.5, "hole_polaron_binding_meV": null, "hole_polaron_mass_m_e": null, "mean_longitudinal_polar_phonon_meV": 38}, "structure": {"cell": {"a": 5.728, "b": 8.623, "c": 9.164, "alpha": 93.7, "beta": 96.01, "gamma": 99.6}, "sites": [["Sr", "2i", 0.198, 0.329, 0.0341], ["Sr", "2i", 0.26, 0.5448, 0.6506], ["Se", "2i", 0.2006, 0.1726, 0.4141], ["Se", "2i", 0.2916, 0.9415, 0.8188], ["Se", "2i", 0.3341, 0.6853, 0.2425], ["O", "2i", 0.0251, 0.9737, 0.694], ["O", "2i", 0.043, 0.3055, 0.4743], ["O", "2i", 0.0595, 0.5757, 0.1817], ["O", "2i", 0.2004, 0.7576, 0.8633], ["O", "2i", 0.2598, 0.0606, 0.9601], ["O", "2i", 0.3463, 0.259, 0.2833], ["O", "2i", 0.41, 0.6264, 0.4103], ["O", "2i", 0.4939, 0.417, 0.8565]], "relaxed_in": "r²SCAN", "starting_structure": "a guess, made by putting other elements into another crystal's structure, and relaxing or resizing it with learned potentials"}, "ground_state": {"method": "r²SCAN", "program": "dft", "energy_above_hull_meV_per_atom": 3, "magnetic_order": "none"}, "notes_on_the_results": {"notes": ["ε∞ is 2.99 and ε₀ is 8.13, and 1/ε∞ − 1/ε₀, as a mean over directions, is 0.207. The longitudinal polar modes that screen most lie between 10 and 105 meV. One mean stands for them only roughly.", "Electrons, at a point near k = (−0.06, 0.2, 0.07): the conductivity mass is 2.5, and α uses ⟨√m⟩² = 3.6. Summed over the polar modes, α is 8.21, and with a mean phonon of 37 meV the length √(ħ/2mω) is 5.3 Å. The polaron is bound by 374 meV, and its mass is 200. With the band's anisotropy, the coupling adds to the polaron's mass, to first order, as α = 12.01 would in a round band. By direction and band, the masses run from about 0.99 to 22 or more, so one mass stands for them only roughly. The polaron's binding and mass count as no value, since so strongly coupled a carrier may well trap itself and hop, which a large polaron's model doesn't describe.", "Holes, at a point near k = (0.28, 0.13, −0.54): the conductivity mass is 7.7, and α uses ⟨√m⟩² = 7.2. Summed over the polar modes, α is 11.54, and with a mean phonon of 38 meV the length √(ħ/2mω) is 3.7 Å. The polaron is bound by 648 meV, and its mass is 2300. With the band's anisotropy, the coupling adds to the polaron's mass, to first order, as α = 13.63 would in a round band. By direction and band, the masses run from about 3.9 to 25 or more, so one mass stands for them only roughly. The polaron's binding and mass count as no value, since so strongly coupled a carrier may well trap itself and hop, which a large polaron's model doesn't describe.", "Each band within 0.12 eV of an edge is calculated out to 0.4 Å⁻¹ from it, and interpolated smoothly between the calculated directions. The conductivity mass is from the carriers' mean squared speed in those bands, by Boltzmann's weights. Their kT is set to two fifths of the phonons' energy, so that a parabolic band's current would be carried at that energy.", "For the coupling and the range of masses, a band is taken as a parabola in each direction, which understates α and the polaron's mass where it flattens further out. Where it doesn't reach the phonons' energy, the parabola is fitted where it comes nearest to that, and is rough. In the coupling, a split-off band counts by its Boltzmann factor at 300 K, or is left out if it's over 0.04 eV away and flat in some direction. A polaron's mass is the conductivity mass times the factor that Feynman's whole solution gives for the ellipsoid that best fits its band."]}, "run_times": {"this_property": ["r²SCAN DFPT Γ-point phonons, permittivity and Born charges with their ground state (26 atoms, 24 k-points, further k-points of its own for the field's response): 65 s on 16 vCPUs (AMD EPYC).", "r²SCAN single point with band energies, 3 runs (26 atoms, 24 k-points): from 10 s (bands at 15 k-points) to 68 s (bands at 393 k-points) on 16 vCPUs, summing to 2.1 min.", "r²SCAN single point with band energies (26 atoms, 24 k-points, bands at 1 k-point): 23 s on 4 vCPUs (Intel Xeon).", "Together these used 52 vCPU-minutes."]}}